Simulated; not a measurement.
{"formula": "MnCr3Se8", "space_group": "R-3m", "property": "band gap", "method": {"name": "HSE06, without phonons or spin–orbit coupling", "program": "dft", "known_error": "In our tests HSE06 left no gap in two magnets that are measured to have one of about 1 eV or more."}, "notes": ["The calculation keeps the crystal's symmetry, so it could miss a gap that needs orbitals or charges to order, or atoms to pair.", "The remaining notes are on the crystal's structure and ground state.", "Without a U, r²SCAN+rVV10 can turn an insulating sulfide or selenide with moments into a metal, as r²SCAN did GaV₄S₈ in our tests, though most such metals had no gap in HSE06 either.", "r²SCAN+rVV10 can give a metal moments that are too large, or that the real one lacks, and can choose the wrong order."], "structure": {"cell": {"a": 6.996, "c": 17.805}, "sites": [["Mn", "3a", 0, 0, 0], ["Cr", "9e", 0.5, 0, 0], ["Se", "6c", 0, 0, 0.2517], ["Se", "18h", 0.1655, 0.8345, 0.0812]], "relaxed_in": "r²SCAN+rVV10", "starting_structure": "a calculated one from the Alexandria database"}, "values": {"band_gap_eV": 0.0}, "ground_state": {"method": "r²SCAN+rVV10", "program": "dft", "energy_above_hull_meV_per_atom": 35, "band_gap_eV": 0.0, "magnetic_order": "ferromagnetic"}, "notes_on_the_results": {"notes": ["Neither spin has a gap at the Fermi level in HSE06."]}, "run_times": {"this_property": ["HSE06 single point with band energies, 2 runs (12 atoms, 4×4×4 k-mesh, bands at 6 k-points, spin-polarised): 1.8 to 1.9 min each on 16 vCPUs (AMD EPYC).", "PBEsol+U single point, 6 runs (12 atoms, 16 k-points, spin-polarised): 7 to 13 s each on 4 vCPUs (AMD EPYC), summing to 67 s.", "PBEsol+U search for the lowest filling of the orbitals (12 atoms, 16 k-points, spin-polarised, light settings): 1.9 min on 4 vCPUs (AMD EPYC).", "Together these used 71 vCPU-minutes."]}}